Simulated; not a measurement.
{"material": "amorphous Sc₀.₇Zr₀.₃O₁.₆₅ on Si", "family": "amorphous insulators on silicon, germanium and other cubic channels", "design": {"channel": "Si", "host": "Sc", "guest": "Zr", "share": 0.3, "nitrogen": 0}, "what": "one periodic stack of amorphous Sc₀.₇Zr₀.₃O₁.₆₅ and Si(001), with two interfaces", "formula": "Sc30Zr13O87Si88", "method": "A stack is periodic, with two abrupt interfaces on Si(001), and has no native oxide, interlayer, hydrogen or fixed charge. The insulator has just enough extra anions to take the electrons of the faces' cut bonds. The insulator was melted and quenched between the faces by the learned potential PET-MAD, with every mass set to 25 u, under restraints that keep the channel whole, its back bonds free of anions, the anions apart and the film unpolarised. Then r²SCAN relaxed it for up to about eight steps at one k-point, with the channel's inner planes held, and lined up the two sides by the potentials at their atoms. The insulator's edges are medians over 6 cells of the glass alone, which PET-MAD quenched and r²SCAN relaxed. They are from PBE0 with 1/ε∞ of exact exchange, in one snapshot of PET-MAD's zero-point and 300 K vibrations. The channel's edges are HSE06's at r²SCAN's lattice, with the valence edge raised as spin–orbit coupling raises r²SCAN's. The code is our DFT code, but for the channel's lattice and spin–orbit shift and the glass's ε∞, which are VASP's.", "check_against_measurements": {"summary": "This method failed its check, against internal photoemission from one group on 12 channels and photoemission from seven groups on silicon. Between channels, a change in the insulator's conduction edge over the channel's valence edge was 0.68 eV off (root mean square), where 0.5 was allowed and predicting no change gives 0.70. A change of insulator was 0.69 eV off for electrons, against 0.64, and 0.87 for holes, against 0.92. Without silica, both were about twice as far off as predicting no change. Against internal photoemission, the conduction edges of insulators other than silica lay 0.5 eV too low on silicon, on average, and 0.5 eV too high on germanium. Barriers for holes were 0.7 eV too high on average, and Al₂O₃'s and HfO₂'s on silicon 0.9 to 2.3 eV too high. Nine of the alloy channels weren't compared, SiGe among them. The channel's gap, which the barrier for electrons subtracts, is unchecked, as are the density, the permittivity and the bonds.", "properties": {}}, "caveats": ["The potential feels no long-range field, and it sets where the ions near the interface end up, and so the interface's dipole. Melting eight pairs again in r²SCAN moved their mean barriers by up to 0.7 eV, and the standard errors leave that out.", "A stack has a gap if r²SCAN gives it over 0.3 eV at its one k-point. The others are averaged in, and the mean is unsound if they are the majority.", "By our own rule, a cell is partly crystallised if its cations' strongest Bragg peak is over half a perfect crystal's. Glassy ones have 0.15 to 0.4 of it, and some lie between.", "The hybrid's gaps of these glasses can miss those of real films by about 2 eV either way. Silica's is 9.9 eV against a measured 8.9 (Afanas'ev and Stesmans, 2000)."], "against_photoemission": "This very pair wasn't compared. In the check's Sc₂O₃ on Si, the insulator's conduction edge over the channel's valence edge is 0.33 eV below one group's measured value, and the barrier for holes is 0.51 eV above what follows from that group's gap of the insulator. This design may miss by another amount.", "this_stack": {"electron_barrier_ev": 1.336, "hole_barrier_ev": 3.373, "r2scan_gap_at_one_k_point_ev": 1.237}, "mean_of_all_stacks": {"electron_barrier_ev": 1.398, "hole_barrier_ev": 3.311, "percent_with_a_gap": 100.0}, "partly_crystallised": false, "strongest_bragg_peak_of_the_cations": 0.278, "mean_atom_of_the_channel_faces": {"bonds_to_insulator_anions": 2.0, "bonds_to_insulator_cations": 0.0, "bonds_along_the_face": 0.0, "share_with_under_four_bonds": 0.0}, "largest_force_left_ev_angstrom": 0.057, "quench_ps": 13.8, "structure_from_learned_potential": {"lattice_angstrom": [[10.88, 0.0, 0.0], [0.0, 10.88, 0.0], [0.0, 0.0, 30.09]], "sites_fractional": [["Si", 0.9683, 0.9895, 0.4558], ["Si", 0.27, 0.266, 0.4561], ["Si", 0.0032, 0.5224, 0.461], ["Si", 0.2315, 0.7137, 0.4553], ["Si", 0.5277, 0.0301, 0.4555], ["Si", 0.7343, 0.234, 0.4508], ["Si", 0.4686, 0.4774, 0.4497], ["Si", 0.7635, 0.7801, 0.45], ["Si", 0.1137, 0.3719, 0.414], ["Si", 0.383, 0.1331, 0.4085], ["Si", 0.1273, 0.8777, 0.4155], ["Si", 0.3682, 0.6213, 0.4045], ["Si", 0.6203, 0.3737, 0.4078], ["Si", 0.8722, 0.125, 0.4052], ["Si", 0.6202, 0.8832, 0.4066], ["Si", 0.8737, 0.6288, 0.4096], ["Si", 0.0008, 0.2509, 0.363], ["Si", 0.2515, 0.0005, 0.3658], ["Si", 0.0036, 0.7538, 0.3645], ["Si", 0.241, 0.4918, 0.3627], ["Si", 0.5011, 0.2514, 0.3604], ["Si", 0.7479, 0.0004, 0.3604], ["Si", 0.4983, 0.7507, 0.3624], ["Si", 0.7499, 0.5018, 0.3638], ["Si", 0.125, 0.125, 0.3164], ["Si", 0.375, 0.375, 0.3164], ["Si", 0.125, 0.625, 0.3164], ["Si", 0.375, 0.875, 0.3164], ["Si", 0.625, 0.125, 0.3164], ["Si", 0.875, 0.375, 0.3164], ["Si", 0.625, 0.625, 0.3164], ["Si", 0.875, 0.875, 0.3164], ["Si", 0.0, 0.0, 0.2712], ["Si", 0.25, 0.25, 0.2712], ["Si", 0.0, 0.5, 0.2712], ["Si", 0.25, 0.75, 0.2712], ["Si", 0.5, 0.0, 0.2712], ["Si", 0.75, 0.25, 0.2712], ["Si", 0.5, 0.5, 0.2712], ["Si", 0.75, 0.75, 0.2712], ["Si", 0.125, 0.375, 0.226], ["Si", 0.375, 0.125, 0.226], ["Si", 0.125, 0.875, 0.226], ["Si", 0.375, 0.625, 0.226], ["Si", 0.625, 0.375, 0.226], ["Si", 0.875, 0.125, 0.226], ["Si", 0.625, 0.875, 0.226], ["Si", 0.875, 0.625, 0.226], ["Si", 0.0, 0.25, 0.1808], ["Si", 0.25, 0.0, 0.1808], ["Si", 0.0, 0.75, 0.1808], ["Si", 0.25, 0.5, 0.1808], ["Si", 0.5, 0.25, 0.1808], ["Si", 0.75, 0.0, 0.1808], ["Si", 0.5, 0.75, 0.1808], ["Si", 0.75, 0.5, 0.1808], ["Si", 0.125, 0.125, 0.1356], ["Si", 0.375, 0.375, 0.1356], ["Si", 0.125, 0.625, 0.1356], ["Si", 0.375, 0.875, 0.1356], ["Si", 0.625, 0.125, 0.1356], ["Si", 0.875, 0.375, 0.1356], ["Si", 0.625, 0.625, 0.1356], ["Si", 0.875, 0.875, 0.1356], ["Si", 0.9973, 0.0047, 0.0906], ["Si", 0.2501, 0.2479, 0.0898], ["Si", 0.0005, 0.5003, 0.09], ["Si", 0.2523, 0.7509, 0.0885], ["Si", 0.499, 0.0014, 0.0889], ["Si", 0.7501, 0.2529, 0.0884], ["Si", 0.5006, 0.505, 0.0893], ["Si", 0.7488, 0.7545, 0.092], ["Si", 0.1199, 0.3697, 0.0449], ["Si", 0.3798, 0.129, 0.0425], ["Si", 0.1315, 0.8886, 0.0465], ["Si", 0.3812, 0.6322, 0.0411], ["Si", 0.6326, 0.3874, 0.0434], ["Si", 0.8774, 0.1299, 0.0427], ["Si", 0.6288, 0.8779, 0.045], ["Si", 0.8852, 0.6422, 0.0484], ["Si", 0.0211, 0.2289, 0.9941], ["Si", 0.235, 0.0231, 0.997], ["Si", 0.9882, 0.7885, 0.0026], ["Si", 0.2664, 0.4768, 0.0046], ["Si", 0.4851, 0.2804, 0.0002], ["Si", 0.7696, 0.9847, 0.9996], ["Si", 0.5327, 0.7425, 0.9951], ["Si", 0.7503, 0.54, 0.0029], ["O", 0.2974, 0.6665, 0.6507], ["O", 0.5629, 0.6958, 0.6573], ["O", 0.477, 0.5305, 0.9211], ["O", 0.3193, 0.4194, 0.6765], ["O", 0.8068, 0.8975, 0.843], ["O", 0.2053, 0.1161, 0.5941], ["Sc", 0.8885, 0.9396, 0.781], ["O", 0.6368, 0.0205, 0.625], ["O", 0.358, 0.9032, 0.6839], ["O", 0.8228, 0.5187, 0.9559], ["Sc", 0.383, 0.5787, 0.7911], ["O", 0.2772, 0.5019, 0.8442], ["O", 0.4866, 0.2132, 0.7458], ["O", 0.4364, 0.6459, 0.5734], ["O", 0.1207, 0.8621, 0.6958], ["O", 0.0434, 0.7439, 0.9545], ["O", 0.6897, 0.7413, 0.4938], ["Zr", 0.5221, 0.8993, 0.7707], ["O", 0.9408, 0.3634, 0.7064], ["Sc", 0.8185, 0.1389, 0.5428], ["O", 0.7154, 0.3772, 0.8953], ["O", 0.0083, 0.4862, 0.8831], ["O", 0.9304, 0.2631, 0.5725], ["O", 0.5725, 0.4143, 0.6663], ["Sc", 0.1361, 0.4205, 0.7172], ["O", 0.2788, 0.2001, 0.8294], ["O", 0.2766, 0.9503, 0.9522], ["Sc", 0.4542, 0.142, 0.8167], ["O", 0.0472, 0.7284, 0.8646], ["Sc", 0.225, 0.9752, 0.6426], ["O", 0.1101, 0.257, 0.7555], ["Sc", 0.6828, 0.1453, 0.7429], ["O", 0.3014, 0.4311, 0.7623], ["O", 0.8802, 0.8852, 0.9848], ["Sc", 0.4381, 0.5441, 0.6336], ["Zr", 0.269, 0.7823, 0.5656], ["O", 0.9494, 0.7447, 0.7674], ["O", 0.0383, 0.251, 0.8421], ["O", 0.807, 0.8085, 0.6525], ["O", 0.13, 0.1268, 0.9841], ["Sc", 0.8219, 0.41, 0.5502], ["O", 0.0609, 0.9958, 0.787], ["O", 0.9786, 0.1144, 0.6618], ["O", 0.7268, 0.0237, 0.9494], ["O", 0.4966, 0.0666, 0.8797], ["O", 0.8261, 0.425, 0.6285], ["Sc", 0.3333, 0.518, 0.5369], ["O", 0.4648, 0.9932, 0.5019], ["Sc", 0.0572, 0.0825, 0.7236], ["Sc", 0.7562, 0.4073, 0.6935], ["Sc", 0.8221, 0.9939, 0.6488], ["O", 0.2556, 0.1942, 0.5026], ["O", 0.3121, 0.7154, 0.5015], ["Sc", 0.9194, 0.3051, 0.7735], ["O", 0.6779, 0.771, 0.771], ["O", 0.3689, 0.3728, 0.9907], ["Zr", 0.9533, 0.7574, 0.6963], ["O", 0.1146, 0.6111, 0.7038], ["Sc", 0.1312, 0.5762, 0.6317], ["O", 0.3016, 0.7422, 0.8998], ["Sc", 0.595, 0.6493, 0.5352], ["Sc", 0.2806, 0.2815, 0.629], ["Sc", 0.3276, 0.0574, 0.5384], ["Sc", 0.454, 0.3774, 0.7201], ["Zr", 0.3124, 0.5653, 0.9068], ["O", 0.5451, 0.2359, 0.9549], ["O", 0.5507, 0.2837, 0.8387], ["Sc", 0.5187, 0.885, 0.6473], ["O", 0.5189, 0.8292, 0.8426], ["Zr", 0.9045, 0.3347, 0.8853], ["O", 0.0275, 0.9971, 0.8925], ["Sc", 0.3898, 0.0827, 0.7119], ["Zr", 0.2615, 0.7464, 0.7107], ["Zr", 0.9532, 0.2865, 0.6393], ["Zr", 0.185, 0.3498, 0.8144], ["Sc", 0.9435, 0.6281, 0.9135], ["O", 0.898, 0.9351, 0.7138], ["O", 0.2297, 0.6914, 0.7793], ["O", 0.6107, 0.5757, 0.8421], ["O", 0.207, 0.93, 0.5272], ["Zr", 0.6085, 0.2063, 0.6292], ["O", 0.4309, 0.1831, 0.6498], ["O", 0.5063, 0.8156, 0.9492], ["O", 0.1127, 0.382, 0.642], ["O", 0.1216, 0.6153, 0.4691], ["O", 0.5399, 0.5083, 0.7581], ["O", 0.3506, 0.3938, 0.4711], ["Sc", 0.6561, 0.5417, 0.9124], ["O", 0.0576, 0.4738, 0.783], ["O", 0.8632, 0.1268, 0.7636], ["O", 0.2577, 0.9524, 0.8647], ["O", 0.8829, 0.0133, 0.5858], ["O", 0.2186, 0.1154, 0.6898], ["O", 0.7199, 0.3278, 0.7535], ["O", 0.5104, 0.5251, 0.4991], ["O", 0.9633, 0.2717, 0.9473], ["O", 0.3647, 0.4066, 0.5886], ["O", 0.6373, 0.6329, 0.9833], ["O", 0.9679, 0.6494, 0.6369], ["Zr", 0.6819, 0.7473, 0.8388], ["O", 0.9766, 0.0589, 0.5042], ["Sc", 0.6122, 0.6546, 0.7219], ["O", 0.8013, 0.157, 0.8771], ["Sc", 0.0622, 0.0077, 0.5633], ["O", 0.4379, 0.7274, 0.7447], ["O", 0.7771, 0.593, 0.7001], ["O", 0.2058, 0.5243, 0.9583], ["O", 0.1273, 0.8639, 0.6022], ["O", 0.6182, 0.0428, 0.7942], ["Sc", 0.7849, 0.628, 0.6306], ["Sc", 0.6197, 0.2092, 0.897], ["Sc", 0.6598, 0.4107, 0.8134], ["O", 0.7435, 0.2019, 0.6743], ["O", 0.6458, 0.1205, 0.4706], ["O", 0.7959, 0.2873, 0.4958], ["O", 0.6821, 0.2476, 0.5722], ["O", 0.8394, 0.3961, 0.823], ["O", 0.3787, 0.9137, 0.5972], ["O", 0.5699, 0.9803, 0.7103], ["Sc", 0.1452, 0.8493, 0.905], ["O", 0.1925, 0.6057, 0.5697], ["O", 0.94, 0.49, 0.508], ["Zr", 0.4162, 0.91, 0.8989], ["O", 0.775, 0.6873, 0.8935], ["Sc", 0.1364, 0.0736, 0.8401], ["Zr", 0.0662, 0.6498, 0.8044], ["Zr", 0.847, 0.9969, 0.8972], ["O", 0.8703, 0.8775, 0.4657], ["O", 0.7212, 0.5691, 0.5703], ["O", 0.3732, 0.0032, 0.7735]]}, "structure_after_r2scan": {"lattice_angstrom": [[10.88, 0.0, 0.0], [0.0, 10.88, 0.0], [0.0, 0.0, 30.09]], "sites_fractional": [["Si", 0.9687, 0.9823, 0.4535], ["Si", 0.2688, 0.262, 0.454], ["Si", 0.0092, 0.5193, 0.4559], ["Si", 0.2353, 0.7088, 0.4527], ["Si", 0.5236, 0.0246, 0.4537], ["Si", 0.7307, 0.228, 0.4492], ["Si", 0.4695, 0.4713, 0.4492], ["Si", 0.7626, 0.7748, 0.4487], ["Si", 0.1161, 0.3687, 0.4121], ["Si", 0.3816, 0.1302, 0.4074], ["Si", 0.1298, 0.8747, 0.4146], ["Si", 0.372, 0.6166, 0.4036], ["Si", 0.6207, 0.3709, 0.4072], ["Si", 0.8732, 0.1224, 0.4049], ["Si", 0.6185, 0.8784, 0.4062], ["Si", 0.8733, 0.626, 0.4084], ["Si", 0.9997, 0.2493, 0.362], ["Si", 0.2502, 0.9992, 0.3647], ["Si", 0.0034, 0.7527, 0.3638], ["Si", 0.242, 0.4902, 0.3618], ["Si", 0.5002, 0.2499, 0.3599], ["Si", 0.7462, 0.9986, 0.3603], ["Si", 0.4982, 0.7487, 0.3614], ["Si", 0.7493, 0.5004, 0.3629], ["Si", 0.125, 0.125, 0.3164], ["Si", 0.375, 0.375, 0.3164], ["Si", 0.125, 0.625, 0.3164], ["Si", 0.375, 0.875, 0.3164], ["Si", 0.625, 0.125, 0.3164], ["Si", 0.875, 0.375, 0.3164], ["Si", 0.625, 0.625, 0.3164], ["Si", 0.875, 0.875, 0.3164], ["Si", 0.0, 0.0, 0.2712], ["Si", 0.25, 0.25, 0.2712], ["Si", 0.0, 0.5, 0.2712], ["Si", 0.25, 0.75, 0.2712], ["Si", 0.5, 0.0, 0.2712], ["Si", 0.75, 0.25, 0.2712], ["Si", 0.5, 0.5, 0.2712], ["Si", 0.75, 0.75, 0.2712], ["Si", 0.125, 0.375, 0.226], ["Si", 0.375, 0.125, 0.226], ["Si", 0.125, 0.875, 0.226], ["Si", 0.375, 0.625, 0.226], ["Si", 0.625, 0.375, 0.226], ["Si", 0.875, 0.125, 0.226], ["Si", 0.625, 0.875, 0.226], ["Si", 0.875, 0.625, 0.226], ["Si", 0.0, 0.25, 0.1808], ["Si", 0.25, 0.0, 0.1808], ["Si", 0.0, 0.75, 0.1808], ["Si", 0.25, 0.5, 0.1808], ["Si", 0.5, 0.25, 0.1808], ["Si", 0.75, 0.0, 0.1808], ["Si", 0.5, 0.75, 0.1808], ["Si", 0.75, 0.5, 0.1808], ["Si", 0.125, 0.125, 0.1356], ["Si", 0.375, 0.375, 0.1356], ["Si", 0.125, 0.625, 0.1356], ["Si", 0.375, 0.875, 0.1356], ["Si", 0.625, 0.125, 0.1356], ["Si", 0.875, 0.375, 0.1356], ["Si", 0.625, 0.625, 0.1356], ["Si", 0.875, 0.875, 0.1356], ["Si", 0.9973, 0.0032, 0.0904], ["Si", 0.251, 0.245, 0.0901], ["Si", 0.0014, 0.4989, 0.0903], ["Si", 0.2522, 0.7493, 0.0886], ["Si", 0.5, 0.9994, 0.0889], ["Si", 0.7508, 0.2506, 0.0884], ["Si", 0.5016, 0.5023, 0.0894], ["Si", 0.7491, 0.7537, 0.0921], ["Si", 0.1174, 0.3638, 0.0457], ["Si", 0.3775, 0.1233, 0.0423], ["Si", 0.1285, 0.8837, 0.046], ["Si", 0.3784, 0.6265, 0.0413], ["Si", 0.6302, 0.3805, 0.0431], ["Si", 0.8756, 0.1258, 0.0417], ["Si", 0.627, 0.873, 0.0442], ["Si", 0.8839, 0.6392, 0.0485], ["Si", 0.024, 0.2215, 0.9945], ["Si", 0.234, 0.0147, 0.9966], ["Si", 0.9823, 0.7862, 0.0022], ["Si", 0.2626, 0.4703, 0.006], ["Si", 0.48, 0.2751, 0.9999], ["Si", 0.7656, 0.9815, 0.9984], ["Si", 0.5329, 0.7299, 0.9964], ["Si", 0.7505, 0.5315, 0.0046], ["O", 0.3039, 0.6152, 0.6576], ["O", 0.5681, 0.6744, 0.6576], ["O", 0.4825, 0.5168, 0.9207], ["O", 0.2998, 0.338, 0.6863], ["O", 0.8047, 0.877, 0.8423], ["O", 0.2002, 0.0867, 0.5925], ["Sc", 0.8869, 0.9055, 0.7799], ["O", 0.6479, 0.9539, 0.6266], ["O", 0.3464, 0.8664, 0.6862], ["O", 0.8239, 0.5042, 0.9578], ["Sc", 0.3727, 0.5572, 0.7956], ["O", 0.2703, 0.4757, 0.8484], ["O", 0.4802, 0.1826, 0.7464], ["O", 0.4431, 0.6255, 0.5736], ["O", 0.1128, 0.815, 0.6906], ["O", 0.039, 0.7347, 0.9553], ["O", 0.6909, 0.7332, 0.493], ["Zr", 0.5179, 0.8664, 0.7701], ["O", 0.9315, 0.3334, 0.7052], ["Sc", 0.8184, 0.1197, 0.5398], ["O", 0.7177, 0.3517, 0.8973], ["O", 0.9945, 0.4764, 0.8752], ["O", 0.922, 0.2498, 0.5705], ["O", 0.5559, 0.4389, 0.6823], ["Sc", 0.1307, 0.3833, 0.718], ["O", 0.2786, 0.1754, 0.8265], ["O", 0.2757, 0.9376, 0.9523], ["Sc", 0.4551, 0.1103, 0.8187], ["O", 0.0457, 0.7111, 0.8671], ["Sc", 0.219, 0.9365, 0.6425], ["O", 0.1006, 0.2229, 0.7556], ["Sc", 0.6732, 0.1181, 0.7422], ["O", 0.2924, 0.4127, 0.7656], ["O", 0.8779, 0.8846, 0.9807], ["Sc", 0.4502, 0.5308, 0.6341], ["Zr", 0.2673, 0.7634, 0.5613], ["O", 0.9444, 0.7071, 0.7706], ["O", 0.042, 0.2241, 0.8451], ["O", 0.828, 0.7664, 0.6476], ["O", 0.132, 0.1201, 0.9825], ["Sc", 0.8355, 0.4014, 0.5437], ["O", 0.057, 0.967, 0.7854], ["O", 0.9625, 0.0911, 0.6618], ["O", 0.7197, 0.0219, 0.9485], ["O", 0.5011, 0.039, 0.8809], ["O", 0.805, 0.3934, 0.6294], ["Sc", 0.3431, 0.4927, 0.5399], ["O", 0.4612, 0.9885, 0.5006], ["Sc", 0.0453, 0.0578, 0.7236], ["Sc", 0.7447, 0.3772, 0.694], ["Sc", 0.8343, 0.9455, 0.6459], ["O", 0.2495, 0.1897, 0.5007], ["O", 0.3175, 0.7053, 0.4987], ["Sc", 0.9121, 0.2745, 0.7722], ["O", 0.6702, 0.7371, 0.7714], ["O", 0.3654, 0.3697, 0.9888], ["Zr", 0.9495, 0.7089, 0.6976], ["O", 0.1101, 0.5725, 0.7037], ["Sc", 0.1365, 0.5399, 0.6305], ["O", 0.3, 0.7201, 0.8999], ["Sc", 0.6003, 0.6376, 0.5345], ["Sc", 0.2762, 0.2448, 0.6303], ["Sc", 0.3181, 0.0493, 0.5343], ["Sc", 0.4421, 0.3522, 0.7283], ["Zr", 0.3146, 0.5447, 0.9098], ["O", 0.5346, 0.2256, 0.9542], ["O", 0.5533, 0.2503, 0.8408], ["Sc", 0.5065, 0.847, 0.6498], ["O", 0.5146, 0.8009, 0.8427], ["Zr", 0.9032, 0.3106, 0.885], ["O", 0.0266, 0.9749, 0.891], ["Sc", 0.3786, 0.0517, 0.7135], ["Zr", 0.2518, 0.7091, 0.7138], ["Zr", 0.9426, 0.2631, 0.6381], ["Zr", 0.1805, 0.3257, 0.8169], ["Sc", 0.9435, 0.6106, 0.9157], ["O", 0.8957, 0.8927, 0.713], ["O", 0.2151, 0.6606, 0.7819], ["O", 0.6299, 0.5505, 0.8461], ["O", 0.2054, 0.9142, 0.5237], ["Zr", 0.6017, 0.1294, 0.6265], ["O", 0.4242, 0.1304, 0.6451], ["O", 0.5055, 0.7986, 0.9496], ["O", 0.1067, 0.3501, 0.6388], ["O", 0.1211, 0.617, 0.4663], ["O", 0.53, 0.4797, 0.7699], ["O", 0.3516, 0.387, 0.4707], ["Sc", 0.6621, 0.5216, 0.914], ["O", 0.0513, 0.4382, 0.7832], ["O", 0.8581, 0.0947, 0.7597], ["O", 0.258, 0.9313, 0.8645], ["O", 0.8833, 0.9933, 0.5831], ["O", 0.2069, 0.0745, 0.6888], ["O", 0.7114, 0.3002, 0.7543], ["O", 0.5153, 0.5124, 0.4991], ["O", 0.969, 0.2679, 0.9475], ["O", 0.3632, 0.3873, 0.5943], ["O", 0.6384, 0.6226, 0.984], ["O", 0.9698, 0.596, 0.6359], ["Zr", 0.6819, 0.7252, 0.8396], ["O", 0.9798, 0.0488, 0.5024], ["Sc", 0.6031, 0.6087, 0.7231], ["O", 0.8088, 0.1319, 0.8779], ["Sc", 0.0609, 0.9835, 0.5609], ["O", 0.4309, 0.6923, 0.7456], ["O", 0.7779, 0.5661, 0.701], ["O", 0.1979, 0.5168, 0.9596], ["O", 0.1221, 0.8354, 0.5978], ["O", 0.6143, 0.0102, 0.7931], ["Sc", 0.7874, 0.5912, 0.6296], ["Sc", 0.6239, 0.1801, 0.901], ["Sc", 0.656, 0.3822, 0.8167], ["O", 0.7138, 0.1825, 0.6749], ["O", 0.6424, 0.114, 0.4673], ["O", 0.7855, 0.2793, 0.4963], ["O", 0.6651, 0.1787, 0.5701], ["O", 0.8355, 0.3582, 0.8226], ["O", 0.3734, 0.8777, 0.5989], ["O", 0.5559, 0.9533, 0.7097], ["Sc", 0.1445, 0.8305, 0.906], ["O", 0.2013, 0.5835, 0.569], ["O", 0.9504, 0.4793, 0.5032], ["Zr", 0.4146, 0.8863, 0.8996], ["O", 0.7783, 0.6765, 0.8964], ["Sc", 0.1367, 0.0473, 0.8381], ["Zr", 0.0543, 0.6121, 0.8107], ["Zr", 0.8476, 0.9693, 0.8983], ["O", 0.8682, 0.8735, 0.4643], ["O", 0.7275, 0.5487, 0.5669], ["O", 0.3694, 0.9712, 0.7746]]}, "definitions": "The barrier for holes is the channel's valence edge less the insulator's, and that for electrons is the insulator's conduction edge less the channel's. By our own rule, the glass's valence edge passes over one filled level for every 20 anions, which in oxides usually puts it 0.2 to 0.7 eV under the highest, and with nitrogen can put it further. Its conduction edge passes over up to as many empty levels that are spread over fewer than ten atoms.", "run_times": ["r²SCAN and HSE06 on the channel's crystal in our DFT code (8 atoms): 26 s on 16 vCPUs (Intel Xeon).", "melt, quench and vibrations of the glass with PET-MAD, 6 runs (106 atoms): 1,448 to 1,593 s each on 4 vCPUs (AMD EPYC, Intel Xeon).", "r²SCAN relaxation of the glass in our DFT code, 6 runs (106 atoms): 140 to 406 s each on 16 vCPUs (AMD EPYC, Intel Xeon).", "levels of the glass in our DFT code, once with HSE06 and twice with dielectric-dependent PBE0, 6 runs (106 atoms): 230 to 471 s each on 16 vCPUs (AMD EPYC, Intel Xeon).", "melt and quench of the insulator on the channel with PET-MAD, 10 runs (218 atoms): 555 to 1,508 s each on 16 vCPUs (AMD EPYC, Intel Xeon).", "r²SCAN relaxation of the stack in our DFT code, 10 runs (218 atoms): 106 to 323 s each on 16 vCPUs (AMD EPYC, Intel Xeon)."]}